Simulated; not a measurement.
{"formula": "Ca2Pd2Ga", "space_group": "C2/c", "property": "Bader charges", "method": {"name": "r²SCAN, with Bader's analysis of the density", "program": "our DFT code", "known_error": "In our tests on over 100 crystals, our DFT code's and VASP's mean charges of an element differed by 0.01 e in the median, and by about 0.3 e at most, in perchlorates, where our DFT code's match a calculation with all the electrons."}, "notes": ["A Bader charge is not an oxidation state: in a salt it's usually smaller, and in an alloy it also counts how the atoms share the space.", "Our own script averages the atoms' charges, and gives any maximum of the density on a bond between two like atoms of a non-metal or metalloid to those atoms.", "Electrons between the atoms, as in an electride, count as an atom's unless the density has a maximum there."], "values": {"mean_charges_e": {"Ca": 1.36, "Pd": -1.21, "Ga": -0.31}, "mean_basin_volumes_Å3": {"Ca": 14.5, "Pd": 27.1, "Ga": 23.4}}, "structure": {"cell": {"a": 9.876, "b": 5.683, "c": 7.803, "beta": 103.09}, "sites": [["Ca", "8f", 0.1499, 0.136, 0.1497], ["Pd", "8f", 0.1278, 0.3679, 0.5026], ["Ga", "4e", 0, 0.6336, 0.25]], "relaxed_in": "r²SCAN", "starting_structure": "a calculated one from the Materials Project"}, "ground_state": {"method": "r²SCAN", "program": "our DFT code", "energy_above_hull_meV_per_atom": 0, "magnetic_order": "none"}, "run_times": {"this_property": ["Our DFT code, r²SCAN single point with Bader charges (10 atoms, 400 k-points): 13 s on 16 vCPUs (AMD EPYC)."]}}